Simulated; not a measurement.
{"formula": "SnP2Se3S3", "space_group": "R3", "property": "electronic permittivity and Born charges", "method": {"name": "HSE06 perturbation theory, with the ions held, on the structure from r²SCAN+rVV10", "program": "dft", "known_error": "In our tests of HSE06 on 19 crystals without moments, the electronic permittivity was typically 2% from the measured one, and at worst 35% too low."}, "notes": ["The indices and the reflectance, at normal incidence, hold well below the gap and above the vibrations, and the polarisability is by Clausius and Mossotti's relation. A single permittivity is a mean over directions, and the single index and the reflectance follow from the mean electronic permittivity. The principal indices are listed lowest first, and the birefringence is their spread.", "Tensors have x along a and y in the plane of a and b, and a Born tensor is that of the atom at its site's listed position, with a row for each direction of the field. An element's sites are numbered in the structure's order.", "The structure's stability wasn't tested in HSE06.", "The values leave out spin–orbit coupling."], "caution": "Some of these results are doubtful; see the notes after them.", "values": {"electronic_permittivity": 6.8, "refractive_index": 2.61, "principal_refractive_indices": [2.221, 2.78, 2.78], "birefringence": 0.559, "reflectance_below_the_gap": 0.199, "electronic_polarisability_Å3_per_formula_unit": 34.7, "electronic_permittivity_tensor": [[7.73, 0, 0], [0, 7.73, 0], [0, 0, 4.93]], "born_charges_e": [{"site": "Sn", "mean": 4.14, "tensor": [[4.87, 0.02, 0], [-0.02, 4.87, 0], [0, 0, 2.68]]}, {"site": "P1", "mean": 2.19, "tensor": [[2.93, 1.07, 0], [-1.07, 2.93, 0], [0, 0, 0.72]]}, {"site": "P2", "mean": 1.76, "tensor": [[2.45, -0.83, 0], [0.83, 2.45, 0], [0, 0, 0.39]]}, {"site": "Se", "mean": -1.22, "tensor": [[-1.85, -0.51, 0.14], [-0.48, -1.34, 0.47], [0.04, 0.18, -0.48]]}, {"site": "S", "mean": -1.48, "tensor": [[-2.5, 0.34, -0.08], [0.49, -1.15, -0.14], [-0.02, -0.13, -0.78]]}]}, "structure": {"cell": {"a": 6.201, "c": 19.851}, "sites": [["Sn", "3a", 0, 0, 0], ["P", "3a", 0, 0, 0.2784], ["P", "3a", 0, 0, 0.3908], ["Se", "9b", 0.002, 0.3275, 0.7542], ["S", "9b", 0.0284, 0.6873, 0.917]], "relaxed_in": "r²SCAN+rVV10", "starting_structure": "a calculated one, made by putting other elements into a structure from the Materials Project or the Crystallography Open Database and relaxing it with the learned potential PET-OMat"}, "ground_state": {"method": "r²SCAN+rVV10", "program": "dft", "energy_above_hull_meV_per_atom": 8, "magnetic_order": "none"}, "notes_on_the_results": {"notes": ["Where the gap without exact exchange is narrow or closed, as it is here, HSE06's electronic permittivity can be far off.", "The remaining notes are on the crystal's structure and ground state.", "At its size, the gap in r²SCAN+rVV10 is typically 20 to 40% too narrow, by our tests, and can be under half the real one."]}, "run_times": {"this_property": ["HSE06 single point (9 atoms, 50 k-points): 16 s on 16 vCPUs (AMD EPYC).", "HSE06 DFPT permittivity and Born charges with their ground state (9 atoms, 50 k-points, further k-points of its own for the field's response): 2.8 min on 32 vCPUs (AMD EPYC).", "Together these used 94 vCPU-minutes."]}}